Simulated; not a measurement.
{"formula": "La3YV4O16", "space_group": "C222", "property": "large polarons", "method": {"name": "r²SCAN, by Fröhlich's model and Feynman's solution of it, from the band masses, the Born charges and the vibrations at Γ", "program": "dft", "known_error": "In our tests on six simple semiconductors and halides, the electrons' coupling lay within 20% of the value that follows from measurements in five (listed by Devreese, arXiv:cond-mat/0004497) and was half of it in CuCl (whose measured phonon we took from memory), and holes, edges of d or f bands and compounds of Pb, Bi or Po weren't tested."}, "notes": ["Masses are in electron masses, at the polar phonons' energy from each band edge, and α is the Fröhlich coupling. The model leaves out short-range forces, which can trap a carrier whatever its α.", "The remaining notes are on the crystal's structure and ground state.", "In our tests on thirteen oxides of pentavalent V, the gap in r²SCAN was from 13% narrower than the measured one to 30% wider, and more often wider."], "values": {"electron_frohlich_coupling": 3.05, "electron_polaron_binding_meV": 188, "electron_polaron_mass_m_e": 2.5, "hole_frohlich_coupling": null, "hole_polaron_binding_meV": null, "hole_polaron_mass_m_e": null, "mean_longitudinal_polar_phonon_meV": 59}, "structure": {"cell": {"a": 6.484, "b": 10.388, "c": 10.491}, "sites": [["La", "2a", 0, 0, 0], ["La", "4k", 0.25, 0.25, 0.2551], ["Y", "2c", 0.5, 0, 0.5], ["V", "2b", 0, 0.5, 0], ["V", "2d", 0, 0, 0.5], ["V", "4k", 0.25, 0.25, 0.7393], ["O", "8l", 0.085, 0.1609, 0.8305], ["O", "8l", 0.0845, 0.3429, 0.6507], ["O", "8l", 0.1677, 0.4101, 0.0885], ["O", "8l", 0.1732, 0.0874, 0.4128]], "relaxed_in": "r²SCAN", "starting_structure": "a guess, made by putting other elements into another crystal's structure, and relaxing or resizing it with learned potentials"}, "ground_state": {"method": "r²SCAN", "program": "dft", "energy_above_hull_meV_per_atom": 8, "magnetic_order": "none"}, "notes_on_the_results": {"notes": ["ε∞ is 3.93 and ε₀ is 12.1, and 1/ε∞ − 1/ε₀, as a mean over directions, is 0.171. The longitudinal polar modes that screen most lie between 29 and 116 meV. One mean stands for them only roughly.", "Electrons: the conductivity mass is 1.3, and α uses ⟨√m⟩² = 1.3. Summed over the polar modes, α is 3.05, and with a mean phonon of 59 meV the length √(ħ/2mω) is 7.1 Å. The polaron is bound by 188 meV, and its mass is 2.5.", "Holes: the conductivity mass is 2.9, and α uses ⟨√m⟩² = 3.0, over 2 bands. Summed over the polar modes, α is 4.72, and with a mean phonon of 59 meV the length √(ħ/2mω) is 4.6 Å. The polaron is bound by 300 meV, and its mass is 17. With the band's anisotropy, the coupling adds to the polaron's mass, to first order, as α = 7.05 would in a round band. The bands' mixing, which is left out, would make the polaron heavier. By direction and band, the masses run from about 0.93 to 27 or more, so one mass stands for them only roughly. The polaron's mass is unsure, since at so strong a coupling it rises steeply with any error in α, and the carrier may trap itself. Many carriers would lie further from the edge than the band was followed, so the conductivity mass and the polaron's mass are rough. None of these numbers for the holes counts as a value, since in r²SCAN another valley, or a flat stretch of the band, lies within 0.05 eV of their edge, and the model leaves that out.", "Each band within 0.12 eV of an edge is calculated out to 0.4 Å⁻¹ from it, and interpolated smoothly between the calculated directions. The conductivity mass is from the carriers' mean squared speed in those bands, by Boltzmann's weights. Their kT is set to two fifths of the phonons' energy, so that a parabolic band's current would be carried at that energy.", "For the coupling and the range of masses, a band is taken as a parabola in each direction, which understates α and the polaron's mass where it flattens further out. Where it doesn't reach the phonons' energy, the parabola is fitted where it comes nearest to that, and is rough. In the coupling, a split-off band counts by its Boltzmann factor at 300 K, or is left out if it's over 0.04 eV away and flat in some direction. A polaron's mass is the conductivity mass times the factor that Feynman's whole solution gives for the ellipsoid that best fits its band."]}, "run_times": {"this_property": ["r²SCAN DFPT Γ-point phonons, permittivity and Born charges with their ground state (24 atoms, 32 k-points, further k-points of its own for the field's response): 90 s on 16 vCPUs (Intel Xeon).", "r²SCAN single point with band energies, 2 runs (24 atoms, 32 k-points): 24 s (bands at 56 k-points) and 35 s (bands at 91 k-points) on 16 vCPUs (Intel Xeon).", "r²SCAN single point with band energies, 2 runs (24 atoms, 32 k-points, bands at 7 k-points): 25 to 27 s each on 4 vCPUs (Intel Xeon).", "Together these used 43 vCPU-minutes."]}}